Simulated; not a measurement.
{"formula": "Zn4B6O13", "space_group": "I-43m", "property": "vacancy", "of": {"defect": "B vacancy", "charge": 0}, "method": {"name": "r²SCAN supercell, relaxed in a fixed cell", "program": "dft", "known_error": "In 25 pure metals the vacancy's energy was 0.3 eV from the measured one on average and up to 1.1 eV off, and five vacancies other than O's in compounds with a gap were 0.2 to 1.1 eV too low; no alloy or metallic compound was checked, and of magnetic compounds only two oxides, whose O vacancies were 0.3 and 0.9 eV too high."}, "notes": ["It is in a supercell of 92 atoms that repeats every 10.6 Å.", "In the compound the chemical potential of B is at most its element's, and wherever it is lower, the vacancy costs less by as much.", "Only the neutral defect was calculated, though in a crystal with a gap a charged one may cost less.", "The remaining notes are on the crystal's structure and ground state.", "The gap in r²SCAN is typically 20 to 30% too narrow, by our tests."], "caution": "Some of these results are doubtful; see the notes after them.", "structure": {"cell": {"a": 7.462}, "sites": [["Zn", "8c", 0.1527, 0.1527, 0.1527], ["B", "12d", 0.25, 0.5, 0], ["O", "2a", 0, 0, 0], ["O", "24g", 0.14, 0.14, 0.4151]], "relaxed_in": "r²SCAN", "starting_structure": "a measured one from the Crystallography Open Database"}, "values": {"formation_energy_with_its_atom_put_in_its_element_eV": 11.18, "the_same_with_no_atom_moved_eV": 12.38, "element_as": "α-rhombohedral B (space group R-3m)", "change_of_net_moment_muB": 1.0}, "ground_state": {"method": "r²SCAN", "program": "dft", "energy_above_hull_meV_per_atom": 0, "magnetic_order": "none"}, "notes_on_the_results": {"notes": ["Relaxing moves the nearest atoms: 4 O by between 0.09 Å inwards and 0.11 Å outwards. That counts only the distance from the site, and the whole move is up to 0.59 Å. The distances that shorten by 0.4 Å or more, to under 3.6 Å, are 1 O–O from 2.44 to 1.49 Å, 2 B–O from 3.16 to 2.51 Å, 2 O–Zn from 3.90 to 3.32 Å and 2 O–O from 3.78 to 3.21 Å.", "The crystal's gap in r²SCAN is 4.10 eV, and the vacancy leaves 1.0 electrons in it, about 0.3 eV above the valence band, and 1.0 empty states in it, about 1.8 eV above the valence band. Further filled levels lie up to about 0.3 eV above the valence band.", "Many real oxides, nitrides and halides trap a hole on one or two anions beside a cation's vacancy, and a functional without exact exchange tends to spread it. So such a vacancy's empty levels may lie much deeper in the gap, and nothing here shows that it is a shallow acceptor.", "A learned potential (PET-OMat) gave DFT its first guess, and found no other low minimum by pushing the atoms around this vacancy. Two further starting structures for DFT had a new bond between two of the vacancy's anions. One of those gave the lowest form. Also relaxed: the same site from a starting structure with bonded anions, 0.38 eV higher (its largest move is O's 1.28 Å, its shortest new contact is O–O at 1.40 Å and its highest filled level lies about 1.2 eV above the valence band); the same site from its first guess, 0.81 eV higher (its largest move is O's 0.37 Å and its highest filled level lies about 0.6 eV above the valence band)."]}, "run_times": {"this_property": ["The learned potential PET-OMat, relaxations of a supercell with a vacancy (91 atoms, 1 defect position): 77 s on 16 vCPUs (AMD EPYC).", "r²SCAN relaxation in a fixed cell, 9 runs (2×2×2 k-mesh): from 21 s (91 atoms, 7 steps) to 99 s (91 atoms, spin-polarised, 11 steps) on 16 vCPUs (AMD EPYC), summing to 6.2 min.", "r²SCAN single point, 11 runs (91 atoms, spin-polarised): from 19 s (2×2×2 k-mesh) to 69 s (3×3×3 k-mesh) on 16 vCPUs (AMD EPYC), summing to 6.2 min.", "r²SCAN single point, 2 runs (23 atoms): 9 s (32 k-points) and 10 s (108 k-points) on 4 vCPUs (AMD EPYC).", "Together these used 3.6 vCPU-hours.", "Its runs, timed or not, include those on the perfect crystal, but not any shared ones behind its element's energy."]}}